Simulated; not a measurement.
{"formula": "Co9Te16", "space_group": "P2/m", "property": "relaxed structure and formation energy", "method": {"name": "r²SCAN", "program": "dft", "known_error": "On magnetic metals in our tests, it missed measured formation enthalpies by 0.08 eV per atom and volumes by 2% on average. Its competing phases and elements may have used any of our builds. Put on one zero, their energies agreed within 0.13 meV per atom in nine of ten, but about one magnetic run in fifty ended in another state."}, "notes": ["A learned potential took the relaxation's first steps, and DFT finished it. No distortion of lower symmetry was looked for, except any that an order of spins or orbitals brings, so the crystal may be unstable against one.", "The values with spin–orbit coupling rest on a further run, with no atom moved and the spins started along c. All the others leave it out.", "The hull is built from a list of measured and predicted phases of these elements, in the same method. Most of those were relaxed by a learned potential and then loosely by DFT, which in a few left the potential's cell as it was.", "In our tests the cohesive energies of 22 transition metals missed by 0.4 eV per atom on average, and a compound carries its elements' errors in proportion.", "The states at the Fermi level are averaged over about 0.1 eV.", "A label such as Co1 counts that element's sites, in the structure's order.", "The formation energy is relative to ferromagnetic fcc Co (lower in r²SCAN than its usual form) and trigonal Te.", "Our list of phases has no other structure of this formula, so none was compared.", "r²SCAN can give a metal moments that are too large, or that the real one lacks, and can choose the wrong order.", "r²SCAN puts the magnetic metals Cr, Fe and Co too low in energy beside many of their compounds, so this crystal's energy above the hull may be too high."], "structure": {"cell": {"a": 8.628, "b": 7.631, "c": 8.605, "beta": 99.7}, "sites": [["Co", "1a", 0, 0, 0], ["Co", "2j", 0.5, 0.2453, 0], ["Co", "2k", 0, 0.2535, 0.5], ["Co", "2m", 0.2465, 0, 0.2452], ["Co", "2n", 0.2424, 0.5, 0.2463], ["Te", "2m", 0.0357, 0, 0.6971], ["Te", "2m", 0.4679, 0, 0.7985], ["Te", "2n", 0.0372, 0.5, 0.7002], ["Te", "2n", 0.4708, 0.5, 0.8005], ["Te", "4o", 0.2171, 0.2522, 0.0462], ["Te", "4o", 0.2815, 0.2514, 0.4455]], "relaxed_in": "r²SCAN", "before_relaxation": {"source": "a guess, made by putting other elements into another crystal's structure, and relaxing or resizing it with learned potentials", "space_group": "P2/m", "cell": {"a": 8.539, "b": 7.582, "c": 8.548, "beta": 100.33}, "sites": [["Co", "1a", 0, 0, 0], ["Co", "2j", 0.5, 0.2451, 0], ["Co", "2k", 0, 0.2518, 0.5], ["Co", "2m", 0.2489, 0, 0.249], ["Co", "2n", 0.246, 0.5, 0.2515], ["Te", "2m", 0.0375, 0, 0.6992], ["Te", "2m", 0.4641, 0, 0.7963], ["Te", "2n", 0.0362, 0.5, 0.7014], ["Te", "2n", 0.4676, 0.5, 0.7999], ["Te", "4o", 0.2158, 0.2538, 0.0472], ["Te", "4o", 0.2864, 0.25, 0.4528]]}}, "values": {"formation_energy_eV_per_atom": -0.143, "energy_above_hull_meV_per_atom": 17, "cohesive_energy_eV_per_atom": 3.3, "band_gap_eV": 0.0, "states_at_fermi_level_per_eV_per_atom": 0.38, "unenhanced_sommerfeld_coefficient_mJ_per_K2_per_mol_of_atoms": 0.9, "density_g_per_cm3": 7.65, "volume_Å3_per_atom": 22.34, "magnetic_order": "antiferromagnetic", "kind_of_order_is_decided_in_this_method": true, "net_moment_μB_per_formula_unit": 0.0, "formation_energy_with_spin_orbit_eV_per_atom": -0.142, "band_gap_with_spin_orbit_eV": 0.0, "states_at_fermi_level_with_spin_orbit_per_eV_per_atom": 0.39, "dimensions_of_bonding": 3, "is_polar": false, "nearest_neighbours_Å": {"Co–Te": 2.53}, "neighbours": {"Co1": "6 Te (4 at 2.67 and 2 at 2.68 Å) and 2 Co at 2.73 Å [CoTe₆ octahedron]", "Co2, Co3 and Co5": "6 Te at 2.53 to 2.58 Å [CoTe₆ octahedron, angles 82 to 98°]", "Co4": "6 Te (1 at 2.55, 4 at 2.56 and 1 at 2.57 Å) and 1 Co at 2.73 Å [CoTe₆ octahedron, angles 83 to 98°]", "Te1 and Te5": "4 Co at 2.54 to 2.68 Å", "Te2, Te3 and Te6": "3 Co at 2.53 to 2.56 Å", "Te4": "3 Co (1 at 2.57 and 2 at 2.58 Å)"}, "lowest_mixture_of_other_formulas": [{"formula": "CoTe2", "space_group": "Pnnm", "share_of_atoms": 0.96, "formation_energy_eV_per_atom": -0.167, "structure_is_from": "the Materials Project"}, {"formula": "Co", "share_of_atoms": 0.04}], "energy_above_that_mixture_meV_per_atom": 17}, "notes_on_the_results": {"notes": ["Through its 6 Te, Co1 shares faces with 2 Co, and corners with 12 Co (Co–Te–Co 128 to 129°). Through their 6 Te, Co2, Co3 and Co5 each share edges with 6 Co, and corners with 2 Co (Co–Te–Co 128 to 129°). Through its 6 Te, Co4 shares a face with 1 Co, and edges with 6 Co.", "The relaxed crystal is itself among the listed phases, one built by analogy with a form of Rh₉Te₁₆."]}, "run_times": {"relaxation_and_ground_state": ["The learned potential PET-OMat, first guess at the structure, which DFT may not use (25 atoms): 12 s on 4 vCPUs (AMD EPYC).", "r²SCAN single point, 28 runs: from 28 s (25 atoms, 3×3×3 k-mesh, spin-polarised) to 5.7 min (100 atoms, 24 k-points, spin-polarised, light settings) on 16 vCPUs, summing to 54 min.", "r²SCAN relaxation (25 atoms, 80 k-points, spin-polarised, 6 steps): 78 s on 16 vCPUs (AMD EPYC).", "r²SCAN single point with band energies (50 atoms, 180 k-points, bands at 93 k-points, spin-polarised): 12 min on 16 vCPUs (Intel Xeon).", "r²SCAN single point with density of states (50 atoms, 18 k-points, 144-point k-mesh for the density of states, spin-polarised): 2.7 min on 16 vCPUs (Intel Xeon).", "r²SCAN+SOC single point with density of states (50 atoms, 18 k-points, 144-point k-mesh for the density of states): 23 min on 16 vCPUs (Intel Xeon).", "Together these used 25 vCPU-hours."]}}